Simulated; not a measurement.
{"formula": "TlMgRuF6", "space_group": "Cm", "property": "Bader charges", "method": {"name": "r²SCAN, with Bader's analysis of the density", "program": "our DFT code", "known_error": "In our tests on over 100 crystals, our DFT code's and VASP's mean charges of an element differed by 0.01 e in the median, and by about 0.3 e at most, in perchlorates, where our DFT code's match a calculation with all the electrons."}, "notes": ["Sites are numbered by element in the order of the structure's list, and are given only where an element's atoms differ by 0.05 e or more.", "A Bader charge is not an oxidation state: in a salt it's usually smaller, and in an alloy it also counts how the atoms share the space.", "Our own script averages the atoms' charges, and gives any maximum of the density on a bond between two like atoms of a non-metal or metalloid to those atoms.", "The values leave out spin–orbit coupling.", "The remaining notes are on the crystal's structure and ground state.", "The magnetic orders were compared without spin–orbit coupling, which is strong on Ru, and can change which is lowest.", "r²SCAN can choose the wrong magnetic order, or give one to a crystal that really has none."], "caution": "The crystal's structure or ground state is in some doubt; see the notes after the results.", "values": {"mean_charges_e": {"Tl": 0.9, "Mg": 1.8, "Ru": 1.82, "F": -0.75}, "charges_of_unlike_sites_e": {"F1": -0.88, "F2": -0.65, "F3": -0.65, "F4": -0.88, "F5": -0.76, "F6": -0.74, "F7": -0.74, "F8": -0.76}, "mean_basin_volumes_Å3": {"Tl": 33.3, "Mg": 4.4, "Ru": 12.4, "F": 14.4}}, "structure": {"cell": {"a": 12.689, "b": 7.314, "c": 7.341, "beta": 124.93}, "sites": [["Tl", "2a", 0, 0, 0], ["Tl", "2a", 0.1469, 0, 0.6513], ["Mg", "4b", 0.3222, 0.25, 0.4031], ["Ru", "2a", 0.5723, 0, 0.4066], ["Ru", "2a", 0.5719, 0, 0.9062], ["F", "2a", 0.2604, 0, 0.3618], ["F", "2a", 0.4926, 0, 0.0727], ["F", "2a", 0.6516, 0, 0.74], ["F", "2a", 0.884, 0, 0.4626], ["F", "4b", 0.1862, 0.2909, 0.087], ["F", "4b", 0.1989, 0.3047, 0.4838], ["F", "4b", 0.4496, 0.1981, 0.3347], ["F", "4b", 0.4547, 0.2066, 0.7239]], "relaxed_in": "r²SCAN", "starting_structure": "a calculated one from the Alexandria database"}, "ground_state": {"method": "r²SCAN", "program": "our DFT code", "energy_above_hull_meV_per_atom": 41, "magnetic_order": "antiferromagnetic", "kind_of_order_is_decided_in_this_method": false}, "notes_on_the_results": {"notes": ["The basins leave out 2% of the cell, where the density is under 0.001 electrons per bohr³.", "The remaining notes are on the crystal's structure and ground state.", "The crystal's relaxation began in space group Imma with 18 atoms in the primitive cell, and didn't keep that symmetry.", "The magnetic order is undecided, since a start with parallel spins from this structure ends lower.", "Relaxed from the crystal's structure, a start with parallel spins ends as low or lower, so the magnetic order is in doubt.", "Without a U, the gap in r²SCAN of a compound with moments on an open d shell can be several times too narrow."]}, "run_times": {"this_property": ["Our DFT code, r²SCAN single point with Bader charges (36 atoms, 72 k-points, spin-polarised): 3.7 min on 16 vCPUs (Intel Xeon)."]}}